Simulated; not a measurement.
{"formula": "SrBi2IrO6", "space_group": "P2_1/c", "property": "electric field gradients and quadrupole couplings", "method": {"name": "r²SCAN", "program": "dft", "known_error": "These runs use the DFT code's usual PAW data, as the ground state did."}, "notes": ["Spin–orbit coupling is left out, which can move the gradients at and beside Bi and Ir. In our tests it moved some heavy elements' by next to nothing, and Bi's in Bi₂Se₃ by over half.", "The gradients are those of the magnetic state, whose order, uneven filling of the orbitals or slight distortion can give a site a gradient or an asymmetry that the structure's symmetry forbids. Where it makes a site's atoms differ, the largest is given. An NQR line leaves out the hyperfine field of that order, which would split it.", "The gradient at Ir depends on how its open d shell is filled, which spin–orbit coupling, left out here, can change. In our tests on four salts of Fe with nearly degenerate d orbitals, the splittings were mostly 1.6 to 3 times too large.", "The remaining notes are on the crystal's structure and ground state.", "The magnetic orders were compared without spin–orbit coupling, which is strong on Ir, and can change which is lowest.", "r²SCAN can choose the wrong magnetic order, or give one to a crystal that really has none."], "caution": "Some of these results are doubtful; see the notes after them.", "structure": {"cell": {"a": 5.643, "b": 6.397, "c": 9.87, "beta": 123.76}, "sites": [["Sr", "2a", 0, 0, 0], ["Bi", "4e", 0.2244, 0.0568, 0.7179], ["Ir", "2d", 0.5, 0, 0.5], ["O", "4e", 0.1673, 0.0954, 0.2843], ["O", "4e", 0.1916, 0.6494, 0.0125], ["O", "4e", 0.4109, 0.2315, 0.6014]], "relaxed_in": "r²SCAN", "starting_structure": "a calculated one from the Alexandria database"}, "values": {"sites": {"Sr": {"Vzz_1e21_V_per_m2": -11.9, "asymmetry": 0.45, "isotope": "87Sr", "quadrupole_coupling_size_MHz": 87.5, "highest_NQR_line_MHz": 14.3}, "Bi": {"Vzz_1e21_V_per_m2": -37.9, "asymmetry": 0.85, "Vzz_axis": "at 52° to its shortest bond (to O)", "isotope": "209Bi", "quadrupole_coupling_size_MHz": 387, "highest_NQR_line_MHz": 60.5}, "Ir": {"Vzz_1e21_V_per_m2": -21.8, "asymmetry": 0.2, "isotope": "191Ir", "quadrupole_coupling_size_MHz": 430, "highest_NQR_line_MHz": 216}, "O1": {"Vzz_1e21_V_per_m2": 5.33, "asymmetry": 0.98, "isotope": "17O", "quadrupole_coupling_size_MHz": 3.3, "highest_NQR_line_MHz": 0.876}, "O2": {"Vzz_1e21_V_per_m2": -6.5, "asymmetry": 0.57, "isotope": "17O", "quadrupole_coupling_size_MHz": 4.02, "highest_NQR_line_MHz": 1.14}, "O3": {"Vzz_1e21_V_per_m2": 5.83, "asymmetry": 0.83, "isotope": "17O", "quadrupole_coupling_size_MHz": 3.61, "highest_NQR_line_MHz": 0.98}}}, "ground_state": {"method": "r²SCAN", "program": "dft", "energy_above_hull_meV_per_atom": 65, "magnetic_order": "antiferromagnetic"}, "notes_on_the_results": {"notes": ["The gradients are for atoms at rest. Vzz is the tensor's principal value of largest size. A coupling is the size of eQVzz/h, for the isotope's tabulated quadrupole moment Q (Stone, IAEA, INDC(NDS)-0833, 2021, and for Bi arXiv:2503.19488). A site's number counts its element's sites in the structure's order.", "By Löwdin's projections in the DFT code, Bi's p orbital along the axis of Vzz holds 0.66 electrons, and the two across it 0.54 each on average. These counts move charge from anions to cations, so they compare only between sites with like neighbours, and to about 0.03 electron. In our tests an imbalance of under 0.2 electron followed the gradient poorly.", "The gradient at Ir is less sure than the known error says.", "Where the asymmetry is near 1, Vzz's sign and axis say little.", "The remaining notes are on the crystal's structure and ground state.", "Without a U, the gap in r²SCAN of a compound with moments on an open d shell can be several times too narrow.", "We don't give the band gap with spin–orbit coupling, which is in doubt."]}, "run_times": {"this_property": ["r²SCAN single point with electric field gradients (40 atoms, 72 k-points, spin-polarised): 1.7 min on 16 vCPUs (Intel Xeon).", "r²SCAN single point (40 atoms, 72 k-points, spin-polarised): 2.2 min on 16 vCPUs (AMD EPYC).", "Together these used 63 vCPU-minutes."]}}